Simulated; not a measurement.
{"formula": "C16H17N3O2", "space_group": "P-1", "property": "refractive index and optical absorption", "method": {"name": "r²SCAN+rVV10 by independent particles, moved to HSE06's gap, without excitons, local fields, phonons or spin–orbit coupling", "program": "dft", "known_error": "In our tests on three crystals of molecules or rare-gas atoms the refractive index was 6 to 9% too high, partly because their relaxed cells are denser than the measured ones."}, "notes": ["Local fields, which are strong in a molecule or a molecular ion, would lower the index most along its bonds, and can halve the birefringence, though they hardly changed a carbonate's.", "The onsets rest on HSE06's gap, which is too narrow in such crystals, and leave out excitons, which lower a real edge and so take back much of that error, or reverse it. In our two tests, that gap lay 0.3 and 0.4 eV above the measured edge of absorption.", "The remaining notes are on the crystal's structure and ground state.", "In a crystal of molecules, the gap in r²SCAN+rVV10 was typically 35 to 45% narrower than by G₀W₀ in our tests."], "values": {"refractive_index_at_long_wavelengths": 1.74, "electronic_permittivity": 3.02, "refractive_index_at_589_nm": 1.78, "refractive_index_at_589_nm_by_polarisation": {"at 22° from a": 1.68, "at 49° from b": 1.8, "at 16° from c": 1.85}, "birefringence_at_long_wavelengths": 0.156, "birefringence_at_589_nm": 0.174, "abbe_number": 26, "onset_of_direct_absorption_at_1_per_μm_eV": 5.0, "onset_above_band_gap_eV": 0.11, "onset_of_direct_absorption_at_10_per_μm_eV": 5.09, "direct_absorption_at_589_nm_per_μm": 0, "efficiency_of_an_ideal_solar_cell_0.5_μm_thick_by_direct_absorption_percent": 0.0}, "structure": {"cell": {"a": 8.328, "b": 8.852, "c": 10.249, "alpha": 74.11, "beta": 83.7, "gamma": 70.65}, "sites": [["C", "2i", 0.0263, 0.2748, 0.384], ["C", "2i", 0.0329, 0.7954, 0.4902], ["C", "2i", 0.045, 0.5563, 0.6727], ["C", "2i", 0.0607, 0.7077, 0.9903], ["C", "2i", 0.068, 0.7835, 0.0909], ["C", "2i", 0.1649, 0.7006, 0.4222], ["C", "2i", 0.1764, 0.4623, 0.605], ["C", "2i", 0.1855, 0.5599, 0.9822], ["C", "2i", 0.2013, 0.7105, 0.1813], ["C", "2i", 0.2415, 0.5313, 0.4794], ["C", "2i", 0.3012, 0.8905, 0.2734], ["C", "2i", 0.3172, 0.4869, 0.0742], ["C", "2i", 0.3068, 0.9175, 0.764], ["C", "2i", 0.3273, 0.5624, 0.1743], ["C", "2i", 0.3869, 0.4158, 0.4175], ["C", "2i", 0.4607, 0.4877, 0.2802], ["H", "2i", -0.0041, 0.4979, 0.7685], ["H", "2i", 0.0236, 0.0748, 0.5589], ["H", "2i", 0.0298, 0.103, 0.8997], ["H", "2i", 0.0437, 0.237, 0.0801], ["H", "2i", 0.1308, 0.1992, 0.3336], ["H", "2i", 0.1799, 0.5005, 0.9043], ["H", "2i", 0.1947, 0.8769, 0.7657], ["H", "2i", 0.2309, 0.3301, 0.6493], ["H", "2i", 0.3303, 0.9179, 0.0653], ["H", "2i", 0.3434, 0.3153, 0.4076], ["H", "2i", 0.333, 0.9416, 0.5592], ["H", "2i", 0.4136, 0.371, 0.0681], ["H", "2i", 0.4381, 1.0128, 0.137], ["H", "2i", 0.4353, 0.6108, 0.7494], ["H", "2i", 0.4898, 0.3561, 0.4906], ["H", "2i", 0.482, 0.9945, 0.6335], ["H", "2i", 0.4836, 0.4198, 0.7107], ["O", "2i", 0.3351, 0.9285, 0.3733], ["O", "2i", 0.3598, 0.9235, 0.8701], ["N", "2i", 0.2113, 0.7812, 0.2891], ["N", "2i", 0.3482, 0.9554, 0.1461], ["N", "2i", 0.3763, 0.9572, 0.6419]], "relaxed_in": "r²SCAN+rVV10", "starting_structure": "a measured one from the Crystallography Open Database"}, "ground_state": {"method": "r²SCAN+rVV10", "program": "dft", "energy_above_hull_meV_per_atom": 144, "magnetic_order": "none"}, "notes_on_the_results": {"notes": ["Every transition is moved up by 0.82 eV, which makes the least direct gap 4.91 eV, as in HSE06. That is also its band gap, to within 0.02 eV.", "The transition across r²SCAN+rVV10's least direct gap, at Γ, is forbidden or nearly so: its Kane energy 2|p|²/m is under 0.01 eV. The first transition at that point whose mean Kane energy is 1 eV or more lies 0.16 eV higher.", "Some polarisation reaches 1 per μm at 4.96 eV, and at 5.07 eV all of them do, a spread of 0.11 eV. The first polarisation lies at 40° from c and the last at 21° from a, 76° apart.", "Up to 12 eV, the mean ε₂, smoothed by 0.1 eV, has peaks of 5.4 at 5.8 eV and 1.5 at 8.0 eV."]}, "run_times": {"this_property": ["HSE06 single point with band energies (76 atoms, 12 k-points, bands at 6 k-points): 18 s on 32 vCPUs (AMD EPYC).", "r²SCAN+rVV10 single point with independent-particle optics (76 atoms, 36 k-points, 281 bands, k·p interpolation between the k-points): 53 s on 16 vCPUs (Intel Xeon).", "r²SCAN+rVV10 single point with independent-particle optics (76 atoms, 36 k-points, 1 k-point for the optics, 111 empty bands): 25 s on 16 vCPUs (AMD EPYC).", "Together these used 30 vCPU-minutes."]}}